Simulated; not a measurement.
{"formula": "Sb2XeF16", "space_group": "P-1", "property": "orbital make-up of the electronic states", "method": {"name": "r²SCAN+rVV10, with Löwdin's projections of the states", "program": "our DFT code", "known_error": "In our tests on 61 crystals, our DFT code and VASP agreed within 0.05 eV on a centre and 1 point on a share nine times in ten, but another choice of orbitals often changes a share by 10 to 60% of itself, and typically moves a centre by 0.1 eV, or by 0.3 for an early metal's d and 0.7 for a metal's p."}, "notes": ["Our DFT code projects the states on free atoms' orbitals, made orthogonal by Löwdin's method, and our own script averages over energy, so counts and shares are approximate.", "A shell's centre is the mean energy of the middle 80% of its filled states, over all its element's atoms, and its marks are the means around their 10% and 90% points. Its count includes its share of the bonds, so a formally empty shell has one too.", "What a shell has below the lowest energy that is counted, as in the 2s bands of N, O and F, is left out, so its count can be short.", "Energies are from the valence-band top, and states are counted down to −12 eV, or −17 for Sb 5s. A shell may have gaps between its marks, so its centre is a mean and needn't be a level. Weight in a distant band can pull a mark far out, and the centre too.", "The shares of the highest filled and the lowest empty state are means over any states that are degenerate with them. Those within 0.3 eV can differ, since a flatter band nearby can outweigh that state.", "The rest of the states lies in shells that aren't named, such as most elements' outer s, or in no orbital, as between the atoms.", "These states are calculated without spin–orbit coupling, which would split Sb 5p and Xe 5p.", "The remaining notes are on the crystal's structure and ground state.", "In a crystal of molecules, the gap in r²SCAN+rVV10 was typically 35 to 45% narrower than by G₀W₀ in our tests.", "With spin–orbit coupling a gap in r²SCAN+rVV10 is usually too narrow, so it needn't be nearer the real one than the gap without."], "caution": "The crystal's structure or ground state is in some doubt; see the notes after the results.", "structure": {"cell": {"a": 8.372, "b": 8.31, "c": 9.033, "alpha": 68.71, "beta": 74.7, "gamma": 76.77}, "sites": [["Sb", "2i", 0.1035, 0.2003, 0.2437], ["Sb", "2i", 0.2747, 0.5854, 0.2535], ["Xe", "2i", 0.2653, 0.1228, 0.7029], ["F", "2i", 0.0164, 0.6959, 0.9232], ["F", "2i", 0.0087, -0.0085, 0.3223], ["F", "2i", 0.0478, 0.6878, 0.2586], ["F", "2i", 0.0588, 0.6937, 0.621], ["F", "2i", 0.1344, 0.0364, 0.9064], ["F", "2i", 0.2135, 0.4191, 0.1631], ["F", "2i", 0.1993, 0.4257, 0.4601], ["F", "2i", 0.2384, 0.1126, 0.4034], ["F", "2i", 0.2727, 0.3176, 0.7548], ["F", "2i", 0.283, 0.1198, 0.1027], ["F", "2i", 0.3317, 0.72, 0.0371], ["F", "2i", 0.3135, 0.8961, 0.6949], ["F", "2i", 0.3257, 0.7376, 0.3371], ["F", "2i", 0.4278, 0.0334, 0.823], ["F", "2i", 0.4541, 0.1721, 0.5414], ["F", "2i", 0.4859, 0.45, 0.2464]], "relaxed_in": "r²SCAN+rVV10", "starting_structure": "a calculated one from the Materials Project"}, "values": {"filled_shells": {"Sb 5s": {"electrons_per_atom": 0.6, "centre_eV": -6.73, "lower_mark_eV": -7.5, "upper_mark_eV": -5.5}, "Sb 5p": {"electrons_per_atom": 0.8, "centre_eV": -3.4, "lower_mark_eV": -4.7, "upper_mark_eV": -1.7}, "Xe 5p": {"electrons_per_atom": 2.1, "centre_eV": -7.16, "lower_mark_eV": -7.6, "upper_mark_eV": -3.7}, "F 2p": {"electrons_per_atom": 5.5, "centre_eV": -1.86, "lower_mark_eV": -4.8, "upper_mark_eV": -0.4}}, "shares_within_0.3_eV_of_the_valence_band_top_percent": {"F 2p": 99}, "shares_within_0.3_eV_of_the_conduction_band_bottom_percent": {"F 2p": 45, "Xe 5p": 40, "Sb 5s": 1, "the rest": 13}, "shares_of_the_highest_filled_state_percent": {"F 2p": 100}, "shares_of_the_lowest_empty_state_percent": {"F 2p": 45, "Xe 5p": 40, "Sb 5s": 1, "the rest": 14}}, "ground_state": {"method": "r²SCAN+rVV10", "program": "our DFT code", "energy_above_hull_meV_per_atom": 0, "magnetic_order": "none"}, "notes_on_the_results": {"notes": ["The remaining notes are on the crystal's structure and ground state.", "The ground state's band edges weren't searched for again with spin–orbit coupling, so its gap with that may be too wide."]}, "run_times": {"this_property": ["Our DFT code, r²SCAN+rVV10 single point with density of states (38 atoms, 48 k-points, 392-point k-mesh for the density of states): 4.8 min on 16 vCPUs (Intel Xeon)."]}}